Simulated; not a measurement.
{"formula": "Cu2SiSeS2", "space_group": "Imm2", "property": "surface energy and band edges", "of": {"face": "(0 1 0)", "termination": "Cu, with S at 0.13 Å beneath it as cut"}, "method": {"name": "r²SCAN on a slab, with HSE06 for the band edges that are marked so", "program": "dft", "known_error": "In our tests on ten faces, ionisation energies were on average 0.4 eV off in HSE06 and 0.8 in r²SCAN, and up to 1.1 and 1.7 too low (MgO), and seven faces' affinities 0.3 and 0.4 eV off on average, and up to 0.9 and 1.2; the surface energy is untested."}, "notes": ["The cut breaks 9.9 Cu–S (2.28 Å) bonds per nm², for the two new faces together.", "The slab is bare and stoichiometric. A learned potential (PET-OMat) chose its cut and starting positions, from which r²SCAN relaxed it, with its middle held. A reconstruction may have been missed.", "The remaining notes are on the crystal's structure and ground state.", "r²SCAN puts Cu's and Ag's filled d levels too high, so such a compound's gap is typically 0.6 to 1.1 eV too narrow, and can close."], "values": {"surface_energy_J_per_m2": 0.38, "ionisation_energy_eV": 4.65, "electron_affinity_eV": 4.15, "ionisation_energy_hse06_eV": 5.24, "electron_affinity_hse06_eV": 3.98, "gap_at_face_eV": 0.5, "tensile_surface_stress_averaged_over_directions_N_per_m": -0.8, "outer_atoms_move_out_from_slab_middle_A": {"Cu": -0.59}}, "structure": {"cell": {"a": 3.745, "b": 11.056, "c": 5.371}, "sites": [["Cu", "4d", 0, 0.3252, 0], ["Si", "2a", 0, 0, 0.0602], ["Se", "2b", 0, 0.5, 0.2856], ["S", "4d", 0, 0.1631, 0.2632]], "relaxed_in": "r²SCAN", "starting_structure": "a calculated one, made by putting other elements into a structure from the Materials Project or the Crystallography Open Database and relaxing it with the learned potential PET-OMat", "slab": {"atoms": 24, "thickness_A": 22.1, "surface_cell": {"a": 3.75, "b": 5.37, "gamma": 90.0}}}, "ground_state": {"method": "r²SCAN", "program": "dft", "energy_above_hull_meV_per_atom": 5, "magnetic_order": "none"}, "run_times": {"this_property": ["The learned potential PET-OMat, first guess at the structure, which DFT may not use (6 atoms): 8 s on 4 vCPUs (AMD EPYC).", "The learned potential PET-OMat, screening and relaxations of candidate slabs, 4 runs (at most 128 atoms): from 26 s (1 face) to 2.8 min (14 faces) on 16 vCPUs, summing to 5.1 min.", "r²SCAN relaxation in a fixed cell, 4 runs (cell with vacuum): from 18 s (18 atoms, 30 k-points, 4 steps) to 71 s (54 atoms, 10 k-points, 6 steps) on 16 vCPUs (AMD EPYC), summing to 2.8 min.", "r²SCAN single point, 8 runs: from 26 s (36 atoms, 18 k-points, cell with vacuum) to 3.6 min (60 atoms, 72 k-points, cell with vacuum) on 16 vCPUs (AMD EPYC), summing to 12 min.", "r²SCAN single point, 8 runs: from 11 s (6 atoms, 324 k-points) to 73 s (24 atoms, 48 k-points, cell with vacuum) on 4 vCPUs (AMD EPYC), summing to 4.2 min.", "r²SCAN single point with band energies, 2 runs (cell with vacuum): 44 s (24 atoms, 48 k-points, bands at 33 k-points) and 94 s (54 atoms, 18 k-points, bands at 18 k-points) on 16 vCPUs (AMD EPYC).", "r²SCAN single point with band energies, 2 runs (6 atoms, bands at 1 k-point): 8 s (135 k-points) and 11 s (243 k-points) on 4 vCPUs (AMD EPYC).", "HSE06 single point with band energies (6 atoms, 135 k-points, bands at 1 k-point): 12 s on 16 vCPUs (AMD EPYC).", "HSE06 single point, 2 runs (cell with vacuum): 1.7 min (18 atoms, 15 k-points) and 8.3 min (36 atoms, 6 k-points) on 16 vCPUs (AMD EPYC).", "Together these used 8.9 vCPU-hours.", "These runs were for 4 cuts of its faces together."]}}